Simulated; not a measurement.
{"fragment": "AlH(MeCp)", "formula": "AlC6H8", "abbreviations": {"MeCp": "methylcyclopentadienyl, C6H7"}, "face": "Al₃Sc(111)", "about": "Part of a network of reactions for the thermal atomic layer deposition of Al3Sc on itself. The slab was cut from the crystal at rev-vdW-DF2's lattice (a = 4.094 Å), and is 7.3 Å thick, with its lowest 50% of atoms held and Al and Sc outermost. In rev-vdW-DF2 it had the lowest surface energy of 9 endings of 5 low-index faces that aren't polar, each in its smallest cell, at chemical potentials midway between those of the film's equilibria with its two neighbouring solids. In rev-vdW-DF2's tests of this slab with Cl, CO and an adatom, a finer k-mesh than the energies' moved an energy of adsorption by up to 0.03 eV (2.3%), a wider cell (where the site was the same) by 0.04 eV (2.8%), and more held layers by 0.11 eV (7.6%), where the percentages are of those energies' mean size.", "method": "Plane-wave PAW DFT. rev-vdW-DF2 made the structures and vibrations, from starts that learned potentials proposed, and r²SCAN+rVV10, optB88-vdW and RPBE are single points on those structures. optB88-vdW is close kin to rev-vdW-DF2, so their agreement shows little, and RPBE has no dispersion, so it binds large fragments too weakly. A star marks what is adsorbed. Each fragment is alone in its cell on a clean face, where a film that grows is crowded and rough. Energies are electronic, with no zero-point energy unless they say so. The slab is Al48Sc16, with its lowest 32 atoms held, in a cell of 1.16 nm² by 25 Å, with a dipole correction. Its k-mesh is 2×2 shifted for structures and 3×3 shifted for energies, which are extrapolated from a Gaussian smearing of 0.2 eV. Each energy had a search for lower electronic states. rev-vdW-DF2's also tested for a magnet, and the other methods have spin only where it found one. Free molecules and solids were relaxed in rev-vdW-DF2 too, in cells and meshes of their own, and each method has one cutoff for them and the slab. Atoms count as bonded within 1.22 times the sum of their covalent radii plus 0.1 Å, and hollows of different stacking aren't told apart. Wavenumbers are with the slab held still, so by the reduced mass the stretch of a bond to one of its atoms is too low, by up to about half where that atom is much the lighter.", "search": "The learned potential PET-MAD relaxed 112 starts, which were made by docking it at random sites. It then tried 96 changes to the lowest. Another learned potential relaxed 144 more starts. DFT relaxed 4 of the proposed structures.", "known_errors": ["Against 9 binding energies of H, O and small molecules on Ru, Rh and Ir, derived from measurements, the mean absolute error was 0.33 eV (29% of the mean size) in rev-vdW-DF2, 0.49 (43%) in r²SCAN+rVV10, 0.33 (29%) in optB88-vdW and 0.29 (25%) in RPBE. In rev-vdW-DF2, all of them were too strong. RPBE's error is mostly that of NH₃ and two alkanes, which it binds too weakly or not at all. In rev-vdW-DF2, 7 differences between them of over 0.2 eV (0.61 on average) were 25% off, and 100% had the right sign. So rev-vdW-DF2 missed our pass mark (0.2 eV and 25%, with differences under 50% off and 85% right in sign). Trends between faces are barely tested. No measured case had a halogen, a precursor or a large ligand, or was on Mo or a compound.", "In all 26 whole reactions that were checked against tabulated enthalpies (of metal halides, carbonyls and RuO₄), all four methods put the way from the gaseous precursor to the film too far uphill, by a mean 1.6 to 1.9 eV a molecule (47% to 57% of the mean size). Their spread doesn't show this error, and how it's shared among the steps is unknown.", "A random 75 early fragments were searched again, about three times as hard and from another seed. In rev-vdW-DF2 that found a state over 0.1 eV lower (3% of a mean formation energy) in 6 of them, by at most 0.8 eV. The larger ones among them had had about 50 to 65 starts on PET-MAD, where later ones have 112."], "first_starts_that_became_something_else_on_PET-MAD": {"Al(MeCp)* + H*": 36}, "formation_energy_eV": {"reaction": "Al(solid) + 6 CH4(g) → AlH(MeCp)* + 8 H2(g)", "rev-vdW-DF2": 5.07, "r²SCAN+rVV10": 5.82, "optB88-vdW": 4.94, "RPBE": 6.62, "range": "1.68 eV, 30% of their mean size (0.88 eV without RPBE)", "signs": "agree"}, "in_rev-vdW-DF2": {"bonded": "Al to 2 Al and 1 Sc; H to 1 Sc", "bonds_to_the_slab_Å": {"Al1–Sc(s)": [2.73], "Al1–Al(s)": [2.77, 2.89], "H15–Sc(s)": [1.98]}, "own_bonds_Å": {"Al1–C6": 2.34, "C2–C6": 1.5, "Al1–C7": 2.31, "C6–C7": 1.42, "Al1–C9": 2.23, "C7–C9": 1.43, "Al1–C11": 2.22, "C9–C11": 1.42, "Al1–C13": 2.25, "C6–C13": 1.43, "C11–C13": 1.43, "Al1–H15": 1.71}, "bader_charge_e": -0.21, "bader_charges_e": {"Al1": 1.33, "C2": 0.02, "C6": -0.15, "C7": -0.21, "C9": -0.25, "C11": -0.21, "C13": -0.25}, "work_function_eV": {"clean": 4.43, "with_it": 3.85}, "d_band_centre_of_the_bonded_atoms_when_clean_eV": 1.95, "largest_move_of_a_slab_atom_Å": 0.08, "wavenumbers_cm-1": "29 37 44 99 115 124 150 186 216 295 321 377 432 595 600 624 772 793 826 848 875 925 966 1004 1020 1037 1058 1201 1220 1223 1322 1335 1354 1367 1386 1433 1435 1473 2909 2969 2981 3124 3126 3140 3153", "poses_and_their_eV_above_it_on_the_structures_mesh": [["Al to 2 Al and 1 Sc; H to 1 Sc", 0.0], ["Al to 2 Al and 1 Sc; H to 1 Sc", 0.02]], "structure_Å": "Al1 0.00 0.00 2.12; C2 1.96 -2.57 3.37; H3 2.86 -2.14 2.91; H4 1.58 -3.38 2.72; H5 2.27 -3.05 4.32; C6 0.91 -1.54 3.63; C7 -0.50 -1.73 3.56; H8 -1.00 -2.64 3.23; C9 -1.14 -0.52 3.97; H10 -2.21 -0.35 4.00; C11 -0.13 0.42 4.30; H12 -0.29 1.45 4.60; C13 1.14 -0.19 4.05; H14 2.11 0.27 4.18; H15 -0.12 1.68 1.81; Sc(s) -0.15 1.49 -0.16; Al(s) -1.66 -1.00 -0.03; Al(s) 1.36 -0.99 -0.08"}, "run_times": ["a search for a fragment's poses with the learned potential PET-MAD (79 atoms): 956 s on 16 vCPUs (AMD EPYC).", "relaxations with a learned potential, and not DFT (79 atoms): 39 s on one shared H100.", "rev-vdW-DF2 relaxation of a slab, 5 runs (64 to 79 atoms): 17 to 254 s each on 16 vCPUs (AMD EPYC).", "rev-vdW-DF2 single point on a slab, with a search for lower electronic states, 3 runs (64 to 79 atoms): 14 to 215 s each on 16 vCPUs (AMD EPYC).", "r²SCAN+rVV10 single point on a slab, with a search for lower electronic states, 2 runs (64 to 79 atoms): 59 to 115 s each on 16 vCPUs (AMD EPYC).", "optB88-vdW single point on a slab, with a search for lower electronic states, 2 runs (64 to 79 atoms): 23 to 50 s each on 16 vCPUs (AMD EPYC).", "RPBE single point on a slab, with a search for lower electronic states, 2 runs (64 to 79 atoms): 12 to 38 s each on 16 vCPUs (AMD EPYC).", "rev-vdW-DF2 force constants of an adsorbate by finite differences in the DFT code, 3 runs (79 atoms): 359 to 423 s each on 16 vCPUs (AMD EPYC)."]}